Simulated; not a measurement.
{"formula": "SnGeTe2", "space_group": "R3m", "property": "barrier to an ion's migration", "of": {"ion": "Sn", "charge": 2, "mechanism": "interstitial", "path": "the easiest"}, "method": {"name": "r²SCAN+rVV10 in a supercell, on paths from nudged elastic bands in the learned potential PET-MAD", "program": "The DFT code, with UPET 0.3.1 and ASE 3.30 for the paths", "known_error": "For insulators' own interstitials we have compared only four barriers with measurements, and plain r²SCAN was 0.2 to 0.4 eV too low for F in three fluorites, and 0.06 for Ag in AgBr."}, "notes": ["The barrier is the least energy, above the lowest form of one isolated interstitial, at which the hops that were found join into an endless path. The energy to make the interstitial, its binding to other defects, and zero-point motion are left out.", "The potential's own figures, the hops' lengths and the size corrections come from structures that the learned potential PET-MAD relaxed and DFT didn't. The potential was trained on r²SCAN, and has no notion of charge.", "Each energy has its own size correction, for the strain between the defect and its periodic copies, which the potential finds in a cell of 256 atoms.", "DFT starts each form from the potential's structure, and can relax it into another, so two forms with one energy in DFT may have become the same.", "The search follows a limited number of forms and hops, and can miss a lower path.", "Fixed settings of the search for hops, unless a run says otherwise: BFGS relaxes the defect's forms to 0.015 eV/Å or for 150 steps, whichever comes first. Each hop is first relaxed halfway along, in up to 5 of the roomiest ways past the atoms in between. Only hops that may bear on a barrier, and a few more, get a band, by one of those ways. Another way gets one only if its middle lies below that band's top, so a lower way can be missed. A band starts with 5 to 9 images between its ends, and has springs of 1 eV/Å² and the improved tangent. FIRE moves it to 0.3 eV/Å or for 25 steps, and then, with its top image climbing and looser limits for the others, to 0.04 eV/Å or for 80 steps. A band that passes a resting place is split there. A top image that hasn't settled is then moved on its own, by BFGS. A hop is given up if its ends relax to other places, if over 0.12 eV/Å is left on its top image, or if an atom jumps over 2.2 Å between images. In a larger cell BFGS relaxes each form and saddle to 0.01 eV/Å or for 110 steps, with a saddle kept from moving along its unstable mode, or along its band if none is found. It counts as lost there if its fastest atom's distance to one of its 4 nearest neighbours changes by over 0.3 Å. Any band still running 120 minutes into the search is stopped, and so is any relaxation at 180 minutes.", "Fixed settings of the denser bands in PET-MAD: up to 12 hops that still have no saddle, and may decide the easiest path or the barrier that was asked for, get such bands from two starts, and keep the lower. Those have 7 to 35 images between their ends, whatever number the run has set, and springs of 5 eV/Å². FIRE moves them whole for up to 250 steps, and only then do their top images climb, by BFGS. They are given up 220 minutes into the search, and in this potential the search's other two limits on time are 180 minutes longer than usual.", "Fixed settings of DFT's correction of a hop: it takes up to 10 quasi-Newton steps, which start from the potential's force constants and move no atom over 0.2 Å. They end once the next is predicted to change the energy by under 0.02 eV, or 0.06 after the last that is allowed, and that change is added. A saddle whose first forces reach 0.15 eV/Å (rms) is also tested by a step off it, if any step is left.", "The values leave out spin–orbit coupling.", "The remaining notes are on the crystal's structure and ground state.", "With spin–orbit coupling a gap in r²SCAN+rVV10 is usually too narrow, so it needn't be nearer the real one than the gap without."], "caution": "Some of these results are doubtful; see the notes after them.", "values": {"barrier_eV": 0.24, "path_crosses_the_crystal": "along a, or along a like direction in a separate row", "hops_calculated_in_DFT": [{"between": "form A and form B", "length_Å": 1.11, "saddle_above_the_lowest_form_eV": 0.24}], "energy_above_the_lowest_form_eV": {"form C": 0.0, "form A": 0.02, "form B": 0.21}, "neighbours_of_the_ion_that_moves_farthest": {"at_the_limiting_saddle": "4 Te at 2.96 to 3.45 Å, 1 more Te at 3.91 Å and 2 Ge at 4.08 to 4.54 Å", "nearest_other_atom_there": "Sn at 3.01 Å", "nearest_Te_there_had_they_not_moved": "2.86 to 3.42 Å", "nearest_Te_when_it_is_on_its_lattice_site": "3 at 2.96 Å"}, "size_correction_in_the_barrier_eV": 0.07, "by_the_learned_potential_alone": {"barrier_eV": 0.18, "energies_along_the_limiting_hop_without_size_correction_eV": [0.01, 0.04, 0.1, 0.16, 0.18, 0.17, 0.16], "limiting_hop_bows_by_Å": 0.0}}, "structure": {"cell": {"a": 4.184, "c": 24.708}, "sites": [["Sn", "3a", 0, 0, 0], ["Ge", "3a", 0, 0, 0.1752], ["Te", "3a", 0, 0, 0.5974], ["Te", "3a", 0, 0, 0.7841]], "relaxed_in": "r²SCAN+rVV10", "starting_structure": "a calculated one from the Alexandria database"}, "ground_state": {"method": "r²SCAN+rVV10", "program": "dft", "energy_above_hull_meV_per_atom": 63, "magnetic_order": "none"}, "notes_on_the_results": {"notes": ["The supercell has 64 atoms and repeats every 12.7 Å, with the crystal's lattice held. The interstitial is made by adding Sn²⁺, against a uniform background charge, so no polaron goes with it. The crystal's gap is too narrow to tell whether the interstitial keeps that charge, or passes some of it to the bands.", "As the potential relaxes it, without DFT, the interstitial can rest in several forms. Form A is a pair of Sn atoms 2.82 Å apart, in place of one on a site of Sn. Form B, which is 0.14 eV higher, is spread out, with 3 Sn atoms off their sites in place of 2, whose sites span 4.18 Å. Form C, which is 0.09 eV higher, is at (0.00, 0.00, 0.40), with 3 Te at 2.92 Å, 3 Ge at 3.86 Å and 3 Sn at 3.07 Å.", "The potential's figures are counted from its own lowest form, which it puts 0.10 eV below the one that is lowest in r²SCAN+rVV10.", "On the potential's interstitial and saddle, r²SCAN+rVV10 found forces of 0.09 eV/Å (rms). Relaxing them in r²SCAN+rVV10 moved atoms by up to 0.16 Å. That took 1 step for the interstitial and 1 step for the saddle.", "Of 11 candidate hops, the potential has a finished band for 9. The search dropped 1 of the 11 beforehand, for lying over about 5 eV halfway or for sliding to another resting place. With no correction for the cell's size, it has the limiting hop's top at 0.18 eV. The lowest hops that this calculation left to the potential are one from form C to form A, in which 2 atoms move together, by 1.60 and 1.34 Å, with its top at 0.40 eV; one from form A to form A, in which 3 atoms move together, by 1.66, 1.60 and 1.60 Å, at 0.54 eV; one from form A to form B, in which 3 atoms move together, by 2.12, 1.16 and 1.11 Å, at 0.55 eV. Those with no finished band include one from form B to form B, in which the interstitial only turns in place, 4 atoms moving by 1.81, 1.57, 1.11 and 1.11 Å, whose roughly relaxed middle lies at 0.72 eV.", "By the potential alone, on structures that it relaxed and with its size corrections, joining hops into one network in the ab plane takes 0.20 eV more than its own easiest path.", "Joining hops into one network in all three directions takes 1.88 eV, by a calculation that rests partly on structures which only the potential relaxed.", "To the potential this lattice is squeezed, with a mean pressure of 0.6 GPa, which can shift its own values.", "In the supercell the potential has 0.18 eV for the saddle that limits its own easiest path, and on the same structures, with no atom moved, a second potential, PET-OMat, has 0.12 eV.", "The remaining notes are on the crystal's structure and ground state.", "Another structure of this formula, one from Alexandria in space group R-3m, lies 27 meV per atom below the crystal.", "In r²SCAN+rVV10, a gap as narrow as this crystal's is often half the real one, or less."]}, "run_times": {"this_property": ["The learned potential PET-MAD, relaxations and nudged elastic bands for an interstitial's hops, then single points of the smaller cell in PET-OMat (65 atoms, at least 9 paths, minima and saddles relaxed again with 257 atoms): 4.1 min on 16 vCPUs (AMD EPYC).", "The learned potential PET-MAD, finite-difference Hessian to precondition DFT's steps, 4 runs (65 atoms): 44 to 45 s each on 4 vCPUs (AMD EPYC), summing to 3.0 min.", "r²SCAN+rVV10 single point, 8 runs (65 atoms, 4 k-points, charged cell): 12 to 27 s each on 16 vCPUs (AMD EPYC), summing to 2.8 min.", "Together these used 2.0 vCPU-hours."]}}